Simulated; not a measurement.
{"formula": "Zr3Ni4Bi4", "space_group": "I-42m", "property": "second-order optical susceptibility", "method": {"name": "r²SCAN perturbation theory to third order, for the electrons at low frequency with the ions held", "program": "The DFT code, with our own scripts for the figures over directions", "known_error": "In our tests on CdTe, ZnGeP₂, GaAs and ZnO, whose gaps in r²SCAN are under 1.5 eV, the largest entries were 1.2, 1.2, 1.35 and 3.2 times those measured with infrared light (ZnO's by Zu et al., arXiv:2304.14532), and a smaller entry was far rougher."}, "notes": ["The response has local fields but no excitons, and keeps r²SCAN's own gap, which is about 0.6 eV on its k-mesh, though a mesh can miss the band edges.", "d is half of χ⁽²⁾, in Voigt's notation with x, y and z along a, b and c. Symmetry, and Kleinman's at low frequency, gives the entries that aren't listed, and all change sign in the inverted crystal.", "A powder's d is Kurtz and Perry's root mean square over orientations, which ignores phase matching. The largest d is a size, without its sign.", "A direction in square brackets is a lattice vector's.", "If spin–orbit coupling, which this response leaves out, makes the real gap narrower than r²SCAN's is without it, the electrons' response is probably larger, and if it closes or inverts the gap these values don't hold.", "The tests that give the known error had no compound of Bi."], "caution": "The crystal's structure or ground state is in some doubt; see the notes after the results.", "values": {"powder_d_pm_per_V": 216, "largest_d_with_pump_and_harmonic_polarised_alike_pm_per_V": 295, "light_polarised_for_that_d": "along [221]", "d_pm_per_V": {"d14": -255}, "refractive_indices_for_light_polarised": {"across c": 4.529, "along c": 4.47}, "miller_ratio_pm_per_V": 0.03}, "structure": {"cell": {"a": 6.205, "c": 12.228}, "sites": [["Zr", "2a", 0, 0, 0], ["Zr", "4d", 0, 0.5, 0.25], ["Ni", "8i", 0.2345, 0.2345, 0.1301], ["Bi", "4c", 0, 0.5, 0], ["Bi", "4e", 0, 0, 0.2682]], "relaxed_in": "r²SCAN", "starting_structure": "a calculated one from the Open Quantum Materials Database"}, "ground_state": {"method": "r²SCAN", "program": "dft", "energy_above_hull_meV_per_atom": 0, "magnetic_order": "none"}, "notes_on_the_results": {"notes": ["Miller's ratio is the powder's d over the cube of the mean linear susceptibility. The run bounds its own numerical error at 0.73 pm/V in an entry of d.", "The remaining notes are on the crystal's structure and ground state.", "Spin–orbit coupling narrows the gap in r²SCAN little, if at all. In our tests on such compounds of Pb, Bi or Po, that gap was typically 20 to 30% narrower than HSE06's, which may itself be too wide."]}, "run_times": {"this_property": ["r²SCAN DFPT Raman tensors and χ⁽²⁾ with their ground state (11 atoms, 4×4×4 k-mesh, 6×6×6 k-mesh for the density and further k-points of its own for the field's response): 6.8 min on 16 vCPUs (Intel Xeon)."]}}